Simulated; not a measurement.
{"formula": "Rb3PaSn2Te6", "space_group": "C2/m", "property": "Bader charges", "method": {"name": "r²SCAN+rVV10, with Bader's analysis of the density", "program": "our DFT code", "known_error": "In our tests on over 100 crystals, our DFT code's and VASP's mean charges of an element differed by 0.01 e in the median, and by about 0.3 e at most, in perchlorates, where our DFT code's match a calculation with all the electrons."}, "notes": ["A Bader charge is not an oxidation state: in a salt it's usually smaller, and in an alloy it also counts how the atoms share the space.", "Our own script averages the atoms' charges, and gives any maximum of the density on a bond between two like atoms of a non-metal or metalloid to those atoms.", "The values leave out spin–orbit coupling.", "The remaining notes are on the crystal's structure and ground state.", "Few compounds of Pa have been made, so a missing competing phase is likelier than usual.", "Without spin–orbit coupling, a narrow gap in r²SCAN+rVV10 of a compound of Sb, Te, Hg or Tl can be too wide as well as too narrow.", "With spin–orbit coupling a gap in r²SCAN+rVV10 is usually too narrow, so it needn't be nearer the real one than the gap without."], "structure": {"cell": {"a": 7.99, "b": 13.821, "c": 8.671, "beta": 107.8}, "sites": [["Rb", "2a", 0, 0, 0], ["Rb", "4g", 0, 0.3262, 0], ["Pa", "2d", 0, 0.5, 0.5], ["Sn", "4h", 0, 0.1653, 0.5], ["Te", "4i", 0.2504, 0, 0.7015], ["Te", "8j", 0.2247, 0.3411, 0.6985]], "relaxed_in": "r²SCAN+rVV10", "starting_structure": "a calculated one from the Alexandria database"}, "values": {"mean_charges_e": {"Rb": 0.77, "Pa": 1.91, "Sn": 0.77, "Te": -0.96}, "mean_basin_volumes_Å3": {"Rb": 30.3, "Pa": 22.7, "Sn": 26.3, "Te": 48.3}}, "ground_state": {"method": "r²SCAN+rVV10", "program": "our DFT code", "energy_above_hull_meV_per_atom": 0, "magnetic_order": "none"}, "run_times": {"this_property": ["Our DFT code, r²SCAN+rVV10 single point with Bader charges (12 atoms, 100 k-points): 12 s on 16 vCPUs (AMD EPYC)."]}}